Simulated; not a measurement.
{"formula": "BaTe4O9", "space_group": "C2/c", "property": "point defect", "of": {"defect": "Te vacancy", "site": ["Te", "8f", 0.197, 0.0159, 0.4498]}, "method": {"name": "r²SCAN supercell at one k-point, searched from several starting structures in PBEsol, corrected for its size, and set against HSE06's band edges", "program": "VASP 6.6.1, with our DFT code for the band edges and the permittivity, and pydefect 0.10.1 for the correction"}, "notes": ["The band edges are HSE06's, by our DFT code, 4.3 eV apart. Aligned by the mean electrostatic potential, HSE06's valence-band top lies 0.51 eV below r²SCAN's, and its conduction-band bottom 0.27 eV above r²SCAN's, whose gap is 3.52 eV with the supercell's settings. These values leave out spin–orbit coupling, which narrows the ground state's gap by 0.07 eV. Unless it is said below, a deep level stays put while those edges move, so its depth changes by that edge's shift.", "Only the nearest neighbours are listed, so longer bonds may be left out.", "The remaining notes are on the crystal's structure and ground state.", "The gap in r²SCAN is typically 20 to 30% too narrow, by our tests."], "caution": "Some of these results are doubtful; see the notes after them.", "structure": {"cell": {"a": 19.693, "b": 4.55, "c": 23.294, "beta": 113.13}, "sites": [["Ba", "8f", 0.2089, 0.2174, 0.1596], ["Te", "8f", 0.0398, 0.323, 0.6528], ["Te", "8f", 0.0831, 0.348, 0.5086], ["Te", "8f", 0.1129, 0.1727, 0.2813], ["Te", "8f", 0.197, 0.0159, 0.4498], ["O", "8f", 0.0064, 0.4975, 0.0566], ["O", "8f", 0.0602, 0.2833, 0.1822], ["O", "8f", 0.0906, 0.2145, 0.746], ["O", "8f", 0.1128, 0.2611, 0.4349], ["O", "8f", 0.1261, 0.2633, 0.6412], ["O", "8f", 0.1361, 0.311, 0.0321], ["O", "8f", 0.1672, 0.0651, 0.8607], ["O", "8f", 0.203, 0.2355, 0.2763], ["O", "8f", 0.2383, 0.1782, 0.551]], "relaxed_in": "r²SCAN", "starting_structure": "a measured one from the Crystallography Open Database"}, "values": {"stable_charges": null, "transition_levels": null, "formation_energy_with_fermi_level_at_valence_band_top_eV": null, "formation_energy_with_fermi_level_in_mid_gap_eV": null}, "ground_state": {"method": "r²SCAN", "program": "our DFT code", "energy_above_hull_meV_per_atom": 0, "magnetic_order": "none"}, "notes_on_the_results": {"notes": ["Charges from +4 to −4 were calculated, in a supercell of 112 atoms whose images lie 9.1 Å apart. There, at one mean-value k-point, away from Γ, VASP relaxed 76 defect structures with PBEsol, and then, with r²SCAN, the best at each charge that the defect held. A relaxation stops, often at its first step in the second functional, once it is predicted to gain under 4 meV more in the first or 8 meV in the second, and that gain is counted. One that runs out of steps may have up to 50 meV left. The size correction (after Kumagai and Oba) uses a static permittivity of 10 to 32 by axis. Of three sites it is on the one that is lowest at a charge of −4, by 0.66 and 2.62 eV in PBEsol. Its other charges were started only there, and on another site its levels may differ. Of the four sites that Te has, only three were calculated.", "The defect's levels aren't settled, since at a charge of +4 the whole cell rearranged. Started from the same rearrangement, the perfect supercell gains nothing that matters in PBEsol, so the rearrangement is the defect's own, and reaches too far for this cell.", "The study goes on without counting those runs of the defect, so none of the numbers below is settled. As the Fermi level rises through the gap, the defect's charge goes from +3 to +1, then 0, then −4. (+3/+1) isn't settled: at a charge of +2, a further electron may well be held like the one before it, but this method can't show by how much. Whatever that state's energy, the charges +3 and +1 cross 0.39 eV above the valence-band top and 3.91 eV below the conduction-band bottom. The charge of +1 may not be stable at all, since the state at a charge of +2 may lie lower. (+1/0) lies 0.90 eV above the valence-band top and 3.40 eV below the conduction-band bottom. (0/−4) isn't settled: at a charge of −1, its hole might trap itself in so polar a crystal, and no distortion that would trap it was calculated. The charge of 0 may not be stable at all, since the state at a charge of −1 may lie lower.", "At a charge of −4, its 4 nearest O (at first 1.89 to 2.29 Å away) move by up to 0.6 Å outwards and 0.2 Å inwards. At a charge of 0, one O atom nearby moves 1.8 Å away from the site, and then has 2 Te at 1.89 to 2.05 Å, while 2 other O atoms move 1.0 to 1.1 Å. At a charge of +1, with one unpaired electron and 83% of the atoms' spin on two O, one O atom nearby moves 2.0 Å, into the empty site, and then has 2 O at 1.31 to 1.42 Å. At a charge of +3, with one unpaired electron and 81% of the atoms' spin on two O, one O atom nearby moves 1.6 Å towards the site, and then has 2 O at 1.32 to 1.40 Å, while one other O atom moves 0.9 Å.", "Formation energy, not settled: 1.77 eV with the Fermi level in mid-gap (2.32 eV at the valence-band top and −6.83 eV at the conduction-band bottom), under the conditions of growth that favour the defect most, with a chemical potential, counted from the element at 0 K, of −0.97 eV for Te, in equilibrium with O₂ gas at 1000 K and 1 bar and solid BaTe₂O₆ from the Materials Project. Under the conditions that favour it least, it costs 0.97 eV more. Where the energy is below zero, the defect would form until it had moved the Fermi level.", "At a charge of −3 the defect can capture an electron from the conduction-band bottom, which frees 2.73 eV. Its luminescence isn't settled, since its levels aren't, so these numbers are only for information. The atoms then move, by 6.1 amu^½ Å in mass-weighted distance, and give 1.31 eV to phonons, so the emission peaks at 1.42 eV. Of that relaxation, 0.20 eV is the correction for the cell's size, mostly for the ions' polarisation beyond it. The motion and its forces are only those within the cell. By the forces that set off that motion, the phonons' mean energy is 48 meV, and so the Huang–Rhys factor is 27. That makes the band 0.59 eV wide at half its height in the cold, and 0.69 eV at 300 K. The two states' parabolas cross 0.38 eV up, which is the classical barrier to capture without light. Any error in HSE06's gap passes into these energies. This capture is at the level (−3/−4), 1.57 eV above the valence-band top and 2.73 eV below the conduction-band bottom. That isn't among the levels above, since the state at a charge of −3 misses being stable by 0.02 eV where it comes nearest. In that state the hole traps itself. 75% of its orbital is on one O, with 13% on another O nearby. The first O's bond to Te, of 1.84 Å, lengthens by 0.07 Å. Another bond of 2.27 Å, between one O and one Te, lengthens by 0.21 Å.", "At a charge of +4, +2 and 0 at least one starting structure didn't settle, or rearranged the whole cell, and is left out. At a charge of −2 or above, the vacancy's holes can bond the anions around it in many ways. So further starting structures brought those anions together, or moved one towards the empty site. The most promising new structures, if any, were also relaxed in r²SCAN, and count where it finds them clearly lower. A still lower one isn't ruled out.", "These further numbers aren't settled. States at a charge of +2 and −1 aren't counted, since this method can't put a further, loosely held hole on the same footing as the trapped first one. A state at a charge of +4 isn't counted, since the whole cell rearranged. If they are counted, then by r²SCAN's own states, at +4, +3, +2, +1, 0, −1, −2, −3 and −4, without the trapped one, the metastable (+3/+2) lies 0.55 eV above the valence-band top, (+4/+1) lies 0.63 eV above the valence-band top, (0/−1) lies 1.24 eV above the valence-band top, (−1/−4) lies 1.71 eV above the valence-band top and the metastable (−1/−2) lies 1.95 eV above the valence-band top."], "on_the_method": {"known_error": "This sort of defect wasn't checked systematically, but donors' levels deeper than 0.1 eV were 0.4 eV from measured ones on average, and anion vacancies' 0.6 eV; formation energies were 0.5 eV off for Schottky and Frenkel pairs, nearly all in halides, and a like calculation of neutral oxygen vacancies was 0.8 eV off."}}, "run_times": {"this_property": ["Our DFT code, HSE06 single point with band energies (56 atoms, 12 k-points, bands at 3 k-points): 13 min on 32 vCPUs (AMD EPYC).", "Our DFT code, r²SCAN single point with band energies (56 atoms, 40 k-points, bands at 4 k-points): 27 s on 16 vCPUs (AMD EPYC).", "Our DFT code, r²SCAN DFPT Γ-point phonons, permittivity and Born charges with their ground state (56 atoms, 12 k-points, further k-points of its own for the field's response): 5.2 min on 16 vCPUs (AMD EPYC).", "pydefect, finite-size charge corrections, 87 runs: 2 to 8 s each on 4 vCPUs, summing to 4.1 min.", "Its runs, timed or not, include those on the perfect crystal, and any on an element, but not those behind its hull of competing phases."]}}